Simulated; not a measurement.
{"formula": "Ag2HgSnTe3S", "space_group": "Cm", "property": "point defect", "of": {"defect": "F on Te's site", "site": ["Te", "2a", 0.6351, 0, 0.1879]}, "method": {"name": "DD-RSH-CAM supercell at one k-point, with the atoms held where r²SCAN+rVV10 left them after a search in PBEsol, and corrected for its size", "program": "VASP 6.6.1, with our DFT code for the band gap and the permittivities, and pydefect 0.10.1 for the correction", "known_error": "Seventeen donors' levels were 0.19 eV from measured ones on average, but the six deeper than 0.1 eV were 0.4 off and the worst 1.7."}, "notes": ["Those differ slightly, which adds to the error of any difference between the runs, and can by itself fail a check.", "Only the nearest neighbours are listed, so longer bonds may be left out.", "A shallow level's depth isn't the hybrid's own, since the model takes its mass and permittivity from the study in r²SCAN.", "The remaining notes are on the crystal's structure and ground state.", "The ground state's two gaps alone don't show whether spin–orbit coupling has inverted the bands.", "r²SCAN+rVV10 puts Cu's and Ag's filled d levels too high, so such a compound's gap is typically 0.6 to 1.1 eV too narrow, and can close."], "caution": "Some of these results are doubtful; see the notes after them.", "structure": {"cell": {"a": 8.739, "b": 8.94, "c": 7.628, "beta": 124.69}, "sites": [["Ag", "4b", 0, 0.219, 0], ["Hg", "2a", 0.5279, 0, 0.4713], ["Sn", "2a", 0.0243, 0, 0.4622], ["Te", "2a", 0.6351, 0, 0.1879], ["Te", "4b", 0.1214, 0.2446, 0.7298], ["S", "2a", 0.1451, 0, 0.2423]], "relaxed_in": "r²SCAN+rVV10", "starting_structure": "a calculated one from the Open Quantum Materials Database"}, "values": {"host_band_gap_eV": 0.64, "stable_charges": [1, 0], "transition_levels": [{"charges": "+1/0", "above_valence_band_eV": 0.64, "below_conduction_band_eV": 0.0, "kind": "shallow donor"}]}, "ground_state": {"method": "r²SCAN+rVV10", "program": "our DFT code", "energy_above_hull_meV_per_atom": 46, "magnetic_order": "none"}, "notes_on_the_results": {"notes": ["Charges from +1 to −1 were calculated, in a supercell of 48 atoms whose images lie 11.8 Å apart. There, at one mean-value k-point, away from Γ, VASP relaxed twelve defect structures with PBEsol, and then, with r²SCAN+rVV10, the best at each charge that the defect held. A relaxation stops, often at its first step in the second functional, once it is predicted to gain under 4 meV more in the first or 8 meV in the second, and that gain is counted. One that runs out of steps may have up to 50 meV left. The size correction (after Kumagai and Oba) uses a static permittivity of 12.9 to 16.4 by axis, from our DFT code's perturbation theory with r²SCAN. That functional gives this crystal a direct gap of only 0.28 eV, so the permittivity is a rough one, from a coarse k-mesh that avoids the points of high symmetry. Of two sites it is on the one that is lowest at a charge of +1, by 0.05 eV in PBEsol. Its other charges were started only there, and on another site its levels may differ.", "VASP then ran DD-RSH-CAM on three of the defect's structures and on the perfect cell, with the atoms held. Those are the states that were stable in r²SCAN or might become so, and the hybrid hasn't tested any other charge. The valence-band top is the perfect cell's highest level, moved by r²SCAN's step from its k-point to the true top, and the gap of 0.6 eV is DD-RSH-CAM's by our DFT code. These values leave out spin–orbit coupling, which narrows the ground state's gap by 0.10 eV. DD-RSH-CAM's share of exact exchange falls from 100% at short range to 8% at long range, which is the inverse of the crystal's electronic permittivity, and is half way between at 0.4 Å.", "As the Fermi level rises through the gap, the defect's charge goes from +1 to 0. (+1/0) is shallow: no deeper state of its electron was found, and a hydrogen-like model with a calculated band mass of 0.12 free-electron masses binds it by under 0.01 eV. No negative state was found to be stable in the gap (though the crossing (+1/−1) lies only 0.20 eV inside the conduction band).", "Counting from the valence-band top, the study from r²SCAN+rVV10's energies, in HSE06's gap of 0.6 eV, has (+1/0) shallow, under 0.01 eV from the conduction-band bottom by a hydrogen-like model.", "At a charge of +1, it has 1 Sn at 1.96 Å, where Te had 2 Ag at 2.80 Å, 1 Hg at 2.80 Å and 1 Sn at 2.80 Å (of which 2 Ag are now 3.75 to 3.92 Å away and 1 Hg is now 4.28 Å away), and lies 1.1 Å off the site, and one Hg atom has moved 0.8 Å away from the defect's site.", "In DD-RSH-CAM some of the charge is in a band at a charge of 0, so that state is left out.", "These further numbers aren't settled. A state at a charge of 0 isn't counted, since some of the charge is in a band. If it is counted, then by DD-RSH-CAM's own states, at +1, 0 and −1, (+1/0) lies 0.42 eV inside the conduction band. The energy of so spread an electron depends on the cell. At its one k-point, the perfect crystal's lowest empty level lies 0.53 eV above the conduction-band bottom, and the electron gains up to 0.13 eV by exchange with itself."]}, "run_times": {"this_property": ["Our DFT code, r²SCAN DFPT permittivity and Born charges with their ground state (8 atoms, 144 k-points, 900-point k-mesh for the density and further k-points of its own for the field's response): 3.3 min on 16 vCPUs (Intel Xeon).", "Our DFT code, RPA@r²SCAN dielectric matrix at one q-point with its ground state (8 atoms, 2 k-points, 1,022 empty bands, 150 eV screening cutoff): 23 s on 16 vCPUs (AMD EPYC).", "Our DFT code, DD-RSH-CAM single point, 2 runs (8 atoms, 75 k-points): 2.5 to 2.8 min each on 16 vCPUs (AMD EPYC).", "Our DFT code, DD-RSH-CAM's screened stand-in single point with band energies, 2 runs (8 atoms, 75 k-points): 3.5 min (bands at 4 k-points) and 3.9 min (bands at 5 k-points) on 16 vCPUs (AMD EPYC).", "Our DFT code, r²SCAN single point, 2 runs (8 atoms): 10 s (36 k-points) and 34 s (144 k-points) on 4 vCPUs (Intel Xeon).", "Our DFT code, r²SCAN single point with band energies (8 atoms, 100 k-points, bands at 147 k-points): 38 s on 16 vCPUs (Intel Xeon).", "Our DFT code, r²SCAN single point with band energies, 3 runs (8 atoms, 100 k-points): from 17 s (bands at 15 k-points) to 20 s (bands at 20 k-points) on 4 vCPUs, summing to 56 s.", "Our DFT code, HSE06 single point with band energies, 2 runs (8 atoms, 75 k-points): 3.3 min (bands at 5 k-points) and 3.8 min (bands at 4 k-points) on 16 vCPUs (AMD EPYC).", "Our DFT code, HSE06 single point (8 atoms, 75 k-points): 2.4 min on 16 vCPUs (AMD EPYC).", "Our DFT code, r²SCAN single point with band energies (8 atoms, 75 k-points, bands at 4 k-points): 21 s on 4 vCPUs (AMD EPYC).", "Our DFT code, r²SCAN DFPT permittivity and Born charges with their ground state (8 atoms, 32 k-points): 2.2 min on 16 vCPUs (AMD EPYC).", "Our DFT code, r²SCAN DFPT Γ-point phonons with their ground state (8 atoms, 32 k-points): 12 min on 16 vCPUs (AMD EPYC).", "pydefect, finite-size charge corrections, 13 runs: 2 s each on 4 vCPUs, summing to 26 s.", "Its runs, timed or not, include those on the perfect crystal, and the semilocal search for the defect's structures."]}}